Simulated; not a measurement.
{"formula": "Ru2Al3", "space_group": "I4/mmm", "property": "surface energy and work function", "of": {"face": "(1 0 1)", "termination": "half a plane of Al, with Al at 0.58 Å and Ru at 1.19 Å beneath it as cut"}, "method": {"name": "r²SCAN on a slab", "program": "dft", "known_error": "In our r²SCAN tests, work functions were 0.2 eV too low on average and up to 0.7 (37 faces of 16 crystals), and five elements' mean surface energies within 21% of measurement; compounds' are untested."}, "notes": ["The surface stress is rough: in our test on one face of a metal, it went from 0.8 to 1.9 N/m with the mesh and the thickness.", "The cut leaves half of one plane on each side, and a face that ends in a whole plane can have very different values.", "The cut breaks 35.6 Ru–Al (2.51 to 2.65 Å), 17.8 Al–Al (2.70 to 3.08 Å) and 8.9 Ru–Ru (3.08 Å) bonds per nm², for the two new faces together.", "The slab is bare and stoichiometric. A learned potential (PET-OMat) chose its cut and starting positions, from which r²SCAN relaxed it. A reconstruction may have been missed, and no other thickness was tried."], "structure": {"cell": {"a": 3.077, "c": 14.282}, "sites": [["Ru", "4e", 0, 0, 0.3942], ["Al", "2a", 0, 0, 0], ["Al", "4e", 0, 0, 0.1939]], "relaxed_in": "r²SCAN", "starting_structure": "a calculated one from the Materials Project", "slab": {"atoms": 50, "thickness_A": 15.0, "surface_cell": {"a": 3.08, "b": 14.61, "gamma": 90.0}}}, "values": {"surface_energy_J_per_m2": 2.71, "work_function_eV": 4.16, "tensile_surface_stress_averaged_over_directions_N_per_m": 2.0, "outer_atoms_move_out_from_slab_middle_A": {"Al": -0.32}}, "ground_state": {"method": "r²SCAN", "program": "dft", "energy_above_hull_meV_per_atom": 0, "magnetic_order": "none"}, "notes_on_the_results": {"notes": ["Another cut of this face gives 2.71 J/m²."]}, "run_times": {"this_property": ["The learned potential PET-OMat, first guess at the structure, which DFT may not use (5 atoms): 10 s on 4 vCPUs (AMD EPYC).", "The learned potential PET-OMat, screening and relaxations of candidate slabs, 3 runs (at most 112 atoms): from 30 s (1 face) to 80 s (14 faces) on 16 vCPUs (AMD EPYC), summing to 2.4 min.", "r²SCAN relaxation in a fixed cell, 4 runs (cell with vacuum, 4 steps): from 20 s (10 atoms, 144 k-points) to 4.4 min (50 atoms, 36 k-points) on 16 vCPUs, summing to 6.7 min.", "r²SCAN single point, 4 runs: from 18 s (10 atoms, 324 k-points, cell with vacuum) to 2.2 min (5 atoms, 3,168 k-points) on 4 vCPUs (Intel Xeon), summing to 4.2 min.", "r²SCAN single point, 4 runs: from 14 s (10 atoms, 1,584 k-points) to 1.7 min (50 atoms, 72 k-points, cell with vacuum) on 16 vCPUs (AMD EPYC), summing to 3.3 min.", "Together these used 3.6 vCPU-hours.", "These runs were for 4 cuts of its faces together."]}}